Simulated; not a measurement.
{"formula": "K2Cr2HAsO10", "space_group": "P3_2", "property": "electric field gradients and quadrupole couplings", "method": {"name": "r²SCAN", "program": "dft", "known_error": "In our tests on 74 crystals, 83 quadrupole couplings of various elements lay typically 10% from the measured ones, and within 25% four times in five, though small ones can be far off."}, "notes": ["The gradients are for atoms at rest. Vzz is the tensor's principal value of largest size. A coupling is the size of eQVzz/h, for the isotope's tabulated quadrupole moment Q (Stone, IAEA, INDC(NDS)-0833, 2021). A site's number counts its element's sites in the structure's order.", "Our tests had no ²H. Where water or a CH₃, NH₃ or NH₄ group turns, a measured coupling is an average, and can be far smaller.", "The remaining notes are on the crystal's structure and ground state.", "In a chromate or an alkali metal's vanadate, the gap in r²SCAN can be too wide, as four were by 15 to 23% in our tests."], "caution": "Some of these results are doubtful; see the notes after them.", "values": {"sites": {"K1": {"Vzz_1e21_V_per_m2": -0.41, "asymmetry": 0.95, "isotope": "39K", "quadrupole_coupling_size_MHz": 0.596, "highest_NQR_line_MHz": 0.34}, "K2": {"Vzz_1e21_V_per_m2": 2.17, "asymmetry": 0.22, "isotope": "39K", "quadrupole_coupling_size_MHz": 3.16, "highest_NQR_line_MHz": 1.59}, "Cr1": {"Vzz_1e21_V_per_m2": 5.18, "asymmetry": 0.3, "isotope": "53Cr", "quadrupole_coupling_size_MHz": 18.8, "highest_NQR_line_MHz": 9.53}, "Cr2": {"Vzz_1e21_V_per_m2": 5.26, "asymmetry": 0.34, "isotope": "53Cr", "quadrupole_coupling_size_MHz": 19.1, "highest_NQR_line_MHz": 9.72}, "H": {"Vzz_1e21_V_per_m2": 2.21, "asymmetry": 0.18, "isotope": "2H", "quadrupole_coupling_size_MHz": 0.153, "highest_NQR_line_MHz": 0.121}, "As": {"Vzz_1e21_V_per_m2": -10.8, "asymmetry": 0.13, "Vzz_axis": "at 12° to its shortest bond (to O)", "isotope": "75As", "quadrupole_coupling_size_MHz": 81.4, "highest_NQR_line_MHz": 40.8}, "O1": {"Vzz_1e21_V_per_m2": 13.1, "asymmetry": 0.85, "isotope": "17O", "quadrupole_coupling_size_MHz": 8.14, "highest_NQR_line_MHz": 2.2}, "O2": {"Vzz_1e21_V_per_m2": -5.09, "asymmetry": 0.73, "isotope": "17O", "quadrupole_coupling_size_MHz": 3.15, "highest_NQR_line_MHz": 0.871}, "O3": {"Vzz_1e21_V_per_m2": 14.9, "asymmetry": 0.21, "isotope": "17O", "quadrupole_coupling_size_MHz": 9.25, "highest_NQR_line_MHz": 2.75}, "O4": {"Vzz_1e21_V_per_m2": -5.29, "asymmetry": 0.79, "isotope": "17O", "quadrupole_coupling_size_MHz": 3.27, "highest_NQR_line_MHz": 0.897}, "O5": {"Vzz_1e21_V_per_m2": 12.2, "asymmetry": 0.5, "isotope": "17O", "quadrupole_coupling_size_MHz": 7.52, "highest_NQR_line_MHz": 2.16}, "O6": {"Vzz_1e21_V_per_m2": -5.87, "asymmetry": 0.84, "isotope": "17O", "quadrupole_coupling_size_MHz": 3.63, "highest_NQR_line_MHz": 0.987}, "O7": {"Vzz_1e21_V_per_m2": 12.0, "asymmetry": 0.45, "isotope": "17O", "quadrupole_coupling_size_MHz": 7.45, "highest_NQR_line_MHz": 2.15}, "O8": {"Vzz_1e21_V_per_m2": -5.66, "asymmetry": 0.76, "isotope": "17O", "quadrupole_coupling_size_MHz": 3.51, "highest_NQR_line_MHz": 0.965}, "O9": {"Vzz_1e21_V_per_m2": -5.16, "asymmetry": 0.68, "isotope": "17O", "quadrupole_coupling_size_MHz": 3.19, "highest_NQR_line_MHz": 0.891}, "O10": {"Vzz_1e21_V_per_m2": -5.23, "asymmetry": 0.71, "isotope": "17O", "quadrupole_coupling_size_MHz": 3.24, "highest_NQR_line_MHz": 0.899}}}, "structure": {"cell": {"a": 7.715, "c": 14.454}, "sites": [["K", "3a", 0.0018, 0.3888, 0], ["K", "3a", 0.461, 0.0093, 0.8278], ["Cr", "3a", 0.0093, 0.4259, 0.7577], ["Cr", "3a", 0.4295, 0.014, 0.5737], ["H", "3a", 0.0354, 0.0568, 0.4507], ["As", "3a", 0.0214, 0.8841, 0.9783], ["O", "3a", 0.0587, 0.0337, 0.3834], ["O", "3a", 0.0881, 0.5962, 0.3131], ["O", "3a", 0.1105, 0.0029, 0.8809], ["O", "3a", 0.1435, 0.6185, 0.8205], ["O", "3a", 0.177, 0.3595, 0.6987], ["O", "3a", 0.1499, 0.3901, 0.184], ["O", "3a", 0.352, 0.1669, 0.6387], ["O", "3a", 0.3802, 0.1373, 0.1558], ["O", "3a", 0.531, 0.4165, 0.3479], ["O", "3a", 0.554, 0.3994, 0.8356]], "relaxed_in": "r²SCAN", "starting_structure": "a measured one from the Crystallography Open Database"}, "ground_state": {"method": "r²SCAN", "program": "dft", "energy_above_hull_meV_per_atom": 7, "magnetic_order": "none"}, "notes_on_the_results": {"notes": ["Among the atoms of As, Vzz lies along 3 different directions.", "By Löwdin's projections, As's p orbital along the axis of Vzz holds 0.65 electrons, and the two across it 0.66 each on average. These counts move charge from anions to cations, so they compare only between sites with like neighbours, and to about 0.03 electron. In our tests an imbalance of under 0.2 electron followed the gradient poorly.", "Where the asymmetry is near 1, Vzz's sign and axis say little."]}, "run_times": {"this_property": ["r²SCAN single point with electric field gradients (48 atoms, 75 k-points): 39 s on 16 vCPUs (AMD EPYC).", "r²SCAN single point (48 atoms, 75 k-points): 54 s on 16 vCPUs (AMD EPYC).", "Together these used 25 vCPU-minutes."]}}